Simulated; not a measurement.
{"formula": "Tl3Cu2CrF9", "space_group": "C2/m", "property": "relaxed structure and formation energy", "method": {"name": "r²SCAN+U (U = 3 eV on Cu and 1 eV on Cr)", "program": "our DFT code", "known_error": "On oxides, oxysalts and halides of mono- and divalent Cu in our tests, each left out of the fit of its elements' energies, it missed measured formation enthalpies by 0.02 eV per atom on average. Its competing phases and elements may have used any of our builds. Put on one zero, their energies agreed within 0.13 meV per atom in nine of ten, but about one magnetic run in fifty ended in another state."}, "notes": ["A learned potential took the relaxation's first steps, and DFT finished it. No distortion of lower symmetry was looked for, except any that an order of spins or orbitals brings, so the crystal may be unstable against one.", "The values with spin–orbit coupling rest on a further run, with no atom moved and the spins started along c. All the others leave it out. In our tests on six compounds, our DFT code and VASP differed by 0.01 eV per atom on average in the coupling's effect on the formation energy.", "The hull is built from a list of measured and predicted phases of these elements, in the same method. Most of those were relaxed by a learned potential and then loosely by DFT, which in a few left the potential's cell as it was.", "The energies of the metals with a U, and of O₂, F₂ and Cl₂, each have a shift that is fitted to measured formation enthalpies.", "In our tests on fluorides of Cr and Co, the method favoured the metal's higher valence by about 0.2 eV per metal atom, which bears on the energy above the hull.", "A label such as Tl1 counts that element's sites, in the structure's order.", "The formation energy is relative to hcp Tl, Cu's fitted energy, Cr's fitted energy and F₂'s fitted energy.", "Our list of phases has no other structure of this formula, so none was compared.", "r²SCAN+U can choose the wrong magnetic order, or give one to a crystal that really has none."], "caution": "Some of these results are doubtful; see the notes after them.", "structure": {"cell": {"a": 10.697, "b": 5.654, "c": 7.269, "beta": 96.59}, "sites": [["Tl", "2a", 0, 0, 0], ["Tl", "4i", 0.3315, 0, 0.685], ["Cu", "4i", 0.3393, 0, 0.16], ["Cr", "2c", 0, 0, 0.5], ["F", "2b", 0, 0.5, 0], ["F", "4e", 0.25, 0.25, 0], ["F", "4i", 0.1394, 0, 0.3571], ["F", "8j", 0.082, 0.2425, 0.6585]], "relaxed_in": "r²SCAN+U (U = 3 eV on Cu and 1 eV on Cr)", "before_relaxation": {"source": "a calculated one from the Alexandria database", "space_group": "P-3m1", "cell": {"a": 5.956, "c": 7.312}, "sites": [["Tl", "1a", 0, 0, 0], ["Tl", "2d", "1/3", "2/3", 0.3153], ["Cu", "2d", "1/3", "2/3", 0.8377], ["Cr", "1b", 0, 0, 0.5], ["F", "3e", 0.5, 0, 0], ["F", "6i", 0.1568, 0.8432, 0.6552]]}}, "values": {"formation_energy_eV_per_atom": -2.16, "energy_above_hull_meV_per_atom": 31, "band_gap_eV": 0.0, "states_at_fermi_level_per_eV_per_atom": 0.08, "unenhanced_sommerfeld_coefficient_mJ_per_K2_per_mol_of_atoms": 0.19, "density_g_per_cm3": 7.32, "volume_Å3_per_atom": 14.56, "magnetic_order": "ferromagnetic", "kind_of_order_is_decided_in_this_method": false, "net_moment_μB_per_formula_unit": 4.0, "formation_energy_with_spin_orbit_eV_per_atom": -2.12, "band_gap_with_spin_orbit_eV": 0.0, "states_at_fermi_level_with_spin_orbit_per_eV_per_atom": 0.08, "dimensions_of_bonding": 3, "is_polar": false, "nearest_neighbours_Å": {"Cr–F": 1.91, "Cu–F": 2.0, "Tl–F": 2.75}, "neighbours": {"Tl1 and Tl2": "12 F at 2.75 to 3.12 Å [TlF₁₂ cuboctahedron]", "Cu": "6 F (5 at 2.00 to 2.18 and 1 at 2.71 Å) [CuF₆ octahedron, uneven bonds]", "Cr": "6 F (2 at 1.91 and 4 at 1.94 Å) [CrF₆ octahedron]", "F1 and F2": "2 Cu at 2.00 to 2.18 Å (180° apart) and 4 Tl at 2.75 to 3.02 Å", "F3": "1 Cr at 1.91 Å, 1 Cu at 2.71 Å and 4 Tl (1 at 2.84, 2 at 2.86 and 1 at 2.96 Å)", "F4": "1 Cr at 1.94 Å, 1 Cu at 2.08 Å (Cr–F–Cu 176°) and 4 Tl at 2.99 to 3.12 Å"}, "shortest_distances_of_other_pairs_Å": {"Tl–Cu": 3.44, "Tl–Cr": 3.63, "Tl–Tl": 3.94}, "lowest_mixture_of_other_formulas": [{"formula": "TlCuF3", "space_group": "I4/mcm", "share_of_atoms": 0.5, "formation_energy_eV_per_atom": -1.937, "structure_is_from": "our own calculations"}, {"formula": "TlCrF4", "space_group": "C2/c", "share_of_atoms": 0.3, "formation_energy_eV_per_atom": -2.726, "structure_is_by_analogy": true}, {"formula": "Tl3CrF6", "space_group": "P2_1/c", "share_of_atoms": 0.167, "formation_energy_eV_per_atom": -2.423, "structure_is_by_analogy": true}, {"formula": "Cu", "share_of_atoms": 0.033}], "energy_above_that_mixture_meV_per_atom": 31}, "notes_on_the_results": {"notes": ["The states at the Fermi level are averaged over about 0.1 eV. Its bands overlap so little that this average may be what gives it most of them, so they and the Sommerfeld coefficient are only rough.", "Another state ties with parallel spins, which are shown by convention.", "The crystal's relaxation began in space group P-3m1 with 15 atoms in the primitive cell, and didn't keep that symmetry.", "Through its 12 F, Tl1 shares faces with 6 Tl, 6 Cu and 2 Cr, and corners with 12 Tl. Through its 12 F, Tl2 shares faces with 6 Tl, 5 Cu and 3 Cr, and corners with 12 Tl. Through its 6 F, Cu shares faces with 8 Tl, and corners with 3 Cu (Cu–F–Cu 180°) and 3 Cr. Through its 6 F, Cr shares faces with 8 Tl, and corners with 6 Cu.", "The lowest calculated mixture of competing phases rests on the fitted energy of Cu, with which that metal's compounds are usually off by 0.1 eV for each of its atoms, and seldom by over 0.3. Alloys and other metal-rich compounds of Cu are left out in r²SCAN+U, and one of them might lower the mixture.", "The magnetic order is undecided, since the lowest states are too close to rank with confidence.", "Occupations of the d shells' natural orbitals, out of 1 for each spin, with U = 1 eV on Cr and 3 eV on Cu: Cu, majority 1.00 × 3, 0.99 × 2 and minority 1.00 × 3, 0.99, 0.59; Cr, majority 0.98 × 3, 0.25, 0.24 and minority 0.20, 0.19, 0.09 × 2, 0.08.", "The electrons with a U may settle in several states, and this is the lowest that a search found in this cell.", "Any gap is under 0.05 eV, as the valence and conduction bands touch or nearly do.", "With spin–orbit coupling it has no gap, as the valence and conduction bands, of both spins together, touch. Without it there is none, as they touch.", "The crystal comes out as a metal with its U, which suits insulators: a U favours moments, and an order of charges or orbitals that would open a gap can be missed."]}, "run_times": {"relaxation_and_ground_state": ["The learned potential PET-OMat, first guess at the structure, which DFT may not use (15 atoms): 6 s on 4 vCPUs (AMD EPYC).", "Our DFT code, r²SCAN+U single point, 6 runs (15 atoms, spin-polarised): from 54 s to 2.6 min (both of those: 4×4×4 k-mesh) on 4 vCPUs (Intel Xeon), summing to 10 min.", "Our DFT code, r²SCAN+U search for the lowest filling of the orbitals, 3 runs (15 atoms, 18 k-points, spin-polarised, light settings): 26 s to 2.8 min each on 4 vCPUs (Intel Xeon), summing to 3.8 min.", "Our DFT code, r²SCAN+U single point, 8 runs (15 atoms): from 15 s (30 k-points, spin-polarised, light settings) to 59 s (4×4×4 k-mesh, spin-polarised) on 4 vCPUs (Intel Xeon), summing to 4.2 min.", "Our DFT code, r²SCAN+U single point, 24 runs (spin-polarised): from 9 s (15 atoms, 90 k-points, light settings) to 51 s (30 atoms, 64 k-points, light settings) on 16 vCPUs (Intel Xeon), summing to 9.2 min.", "Our DFT code, r²SCAN+U relaxation, 6 runs (spin-polarised): from 36 s (15 atoms, 100 k-points, 7 steps) to 92 s (30 atoms, 240 k-points, 2 steps) on 16 vCPUs (Intel Xeon), summing to 5.3 min.", "Our DFT code, r²SCAN+U single point with band energies, 5 runs (15 atoms, 480 k-points, spin-polarised): from 14 s (bands at 24 k-points) to 84 s (bands at 285 k-points) on 16 vCPUs, summing to 4.1 min.", "Our DFT code, r²SCAN+U single point with density of states (15 atoms, 90 k-points, 720-point k-mesh for the density of states, spin-polarised): 67 s on 16 vCPUs (Intel Xeon).", "Our DFT code, r²SCAN+U+SOC single point with density of states (15 atoms, 90 k-points, 720-point k-mesh for the density of states): 6.2 min on 16 vCPUs (Intel Xeon).", "Our DFT code, r²SCAN+U+SOC single point with band energies (15 atoms, 90 k-points, bands at 14 k-points): 57 s on 16 vCPUs (Intel Xeon).", "Together these used 8.4 vCPU-hours."]}}